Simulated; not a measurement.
{"formula": "Sc4SeS2", "space_group": "R-3m", "property": "optical response and colour of a metal", "method": {"name": "r²SCAN", "program": "dft", "known_error": "In our tests on 21 metals, its reflectance near 633 nm missed the measured one by 4 percentage points in the median, but by 19 to 28 in copper, TiN and AuAl₂, and in an earlier test by 38 in VN."}, "notes": ["The spectrum is that of independent particles, without local fields or spin–orbit coupling. The free electrons' damping isn't calculated, but taken as 0.1 eV. The transitions between bands are smeared by 0.1 eV, and their lifetimes, which would smooth peaks and dips, are left out.", "A reflectance is a flat surface's at normal incidence, and the colour is that of its mirror reflection in daylight. They and ε are means over polarisations. The film is free-standing and has that mean ε, and the sunlight is AM1.5G. The sphere is far smaller than the wavelength, and a value for a range is a mean over photon energy. The dip is the lowest clear local minimum from 390 to 750 nm, and its place is only rough.", "The lowest plasmon is taken as the first energy at which ε₁ rises through zero with an ε₂ under 2, or under 5 if that zero is sharp. The strongest peak of energy loss can lie far higher. Over 8 eV ε₁ often grazes zero, so the plasmon can be many eV wide, and another zero could have counted. Its energy hasn't been tested against measurement."], "values": {"unscreened_plasma_energy_of_free_electrons_eV": 1.55, "least_unscreened_plasma_energy_over_polarisations_eV": 1.25, "polarisation_of_plasmon_and_onset": "across c", "lowest_plasmon_eV": 18.35, "interband_onset_eV": null, "reflectance_percent": {"450 nm": 29, "550 nm": 42, "633 nm": 59, "650 nm": 60}, "permittivity_at_633_nm": {"ε1": -6.3, "ε2": 9.1}, "dip_in_reflectance": {"wavelength_nm": 420, "reflectance_percent": 24}, "interband_ε2": {"0.5 eV": 81, "0.75 eV": 65, "1 eV": 30, "1.25 eV": 16, "1.5 eV": 21, "2 eV": 8.2, "3 eV": 5.3, "5 eV": 7.4}, "plasmonic_quality_−ε1/ε2_at_633_nm": 0.69, "colour_CIELAB": {"L*": 73, "a*": 8, "b*": 18, "C*": 20}, "sunlight_absorbed_by_an_opaque_piece_percent": 46, "daylight_through_a_10_nm_film_percent": 52, "width_of_hyperbolic_range_eV": 0.0, "absorption_of_a_small_sphere_in_water_um2_per_um3": {"400 to 700 nm": 31, "700 to 1350 nm": 7.2}, "mean_interband_ε2_from_800_to_2500_nm": 42}, "structure": {"cell": {"a": 3.664, "c": 35.756}, "sites": [["Sc", "6c", 0, 0, 0.1302], ["Sc", "6c", 0, 0, 0.2841], ["Se", "3a", 0, 0, 0], ["S", "6c", 0, 0, 0.4223]], "relaxed_in": "r²SCAN", "starting_structure": "a calculated one from the Alexandria database"}, "ground_state": {"method": "r²SCAN", "program": "dft", "energy_above_hull_meV_per_atom": 33, "magnetic_order": "none"}, "notes_on_the_results": {"notes": ["The free electrons' plasma energy is 1.55 eV (1.7 across c and 1.3 along c). The plasmon is given for light polarised across c, where the crystal conducts best. That polarisation's ε₁ first rises through zero at 0.13 eV, but with an ε₂ of 124 that is too damped to count as a plasmon. The lowest zero that is sharp, or has little loss, is the plasmon at 18.35 eV.", "Up to 8 eV, the mean ε₂ of the transitions between bands has local peaks of 99 at 0.6 eV and 7.6 at 5.1 eV. For light polarised across c, the ε₂ of the transitions between bands is already over 1 at 0.3 eV, the lowest energy that is looked at, so no onset is given. A clear window, in which it stays under 1 just above the plasmon, is looked for only where the plasmon lies under 5 eV.", "At 633 nm, depending on the polarisation, it reflects 58% across c and 61% along c, a contrast of 3 points.", "Between 0.5 and 5 eV, a small sphere of it in water absorbs with its most prominent peak at 3.80 eV, where its cross-section for each volume is 40 μm² per μm³ and ε is 1.2 + 5.0i for the polarisation that absorbs most. The sphere's plasmon needs ε₁ near −3.5 and a small ε₂.", "From 6.58 eV to 7.26 eV, ε₁ is negative for one polarisation and positive for another, and that is the widest of several such stretches. But to count as hyperbolic it has to be larger in size than ε₂ in both, and no such range is 0.05 eV wide. Within that stretch it comes nearest at 7.00 eV, where ε is 0.60 + 5.1i across c and −0.58 + 5.3i along c."]}, "run_times": {"this_property": ["r²SCAN single point with independent-particle optics (7 atoms, 432 k-points, 61 empty bands): 18 min on 4 vCPUs (AMD EPYC)."]}}